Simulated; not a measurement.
{"film": "Rh", "face": "Rh(111)", "precursor": "Rh(MeCp)(chd)", "co_reactants": ["CH3CH2OH"], "abbreviations": {"MeCpH": "1-methylcyclopentadiene, C6H8", "MeCp": "methylcyclopentadienyl, C6H7", "chd": "1,3-cyclohexadiene, C6H8", "C6H6": "benzene, C6H6"}, "about": "A calculated cycle of thermal atomic layer deposition (ALD), in growth on one face of the film itself, so it says nothing of nucleation on another material. Its values are calculated, and use a measurement only where they say so. The precursor and the process may never have been tried, and volatility wasn't calculated. * marks an adsorbed species, (g) a gas and (s) a solid. Formulas show which atoms are joined, and no multiple bonds.", "caveat": "In rev-vdW-DF2's tests of this slab with Cl, CO and an adatom, a finer k-mesh than the energies' moved an energy of adsorption by up to 0.01 eV (0.6%), a wider cell (where the site was the same) by 0.04 eV (2.1%), and more held layers by 0.06 eV (3.0%), where the percentages are of those energies' mean size. The clean slab has no moment in rev-vdW-DF2, but r²SCAN+rVV10 has a magnetic state that is 3 meV an atom lower, which isn't used.", "series": ["Thermal ALD on Rh(111) with CH3CH2OH, in which the metal's precursor changes", "Thermal ALD on Rh(111) from Rh(MeCp)(chd), in which the co-reactant changes", "Thermal ALD from Rh(MeCp)(chd) and CH3CH2OH, in which the film or its face changes"], "conditions": "Rh(MeCp)(chd) at 10 Pa for 2 s, then CH3CH2OH at 100 Pa for 10 s, each followed by 5 s in vacuum.", "method": {"slab": "The slab was cut from the crystal at rev-vdW-DF2's lattice (a = 3.811 Å), and is 6.6 Å thick, with its lowest 50% of atoms held.", "dft": "Plane-wave PAW DFT in our DFT code. Each adsorbed fragment and each step was calculated alone on a slab about 11 to 14 Å wide. Learned potentials proposed poses and paths, and rev-vdW-DF2 gave the structures and the adsorbates' harmonic vibrations. r²SCAN+rVV10, optB88-vdW and RPBE are single points on those. optB88-vdW is close kin to rev-vdW-DF2, so their agreement shows little. RPBE has no dispersion, and can leave a molecule unbound on those structures, which acts as a false barrier to its landing, so its kinetics means little for bulky precursors. r²SCAN+rVV10 would make this slab a magnet, so for states with a moment it ran without spin, and rev-vdW-DF2's change with spin was added. ", "network": "The steps were listed by rule: the loss of each ligand, the scissions of small fragments, chosen transfers of H and of ligands, and the ways to volatile products. A step outside that list may be faster. A metal complex or silane that any of our cycles doses is taken only in the pose in which it lands, even where a step makes it on the face. Some have a form that is lower by 0.2 to about 2 eV, so such a step can be far too slow. A larger ligand breaks down only by the one or two routes that a rough search with the learned potential PET-MAD found easiest, and takes H in one order. That choice matters: for one Ru precursor, adding other cycles' carbon fragments cut the growth 7 to 600 times, and the precursor's own deposition thousands of times.", "rates": "Harmonic transition-state theory, on the adsorbates' own modes less a saddle's lowest, with those under 50 cm⁻¹ raised to that, and ideal gases with their full entropy. There's no tunnelling, and equivalent paths count once. Diffusion and a molecule's landing in its adsorbed state are assumed to have no barrier. An atom joins or leaves a solid, with no barrier, as a bare adatom. On a flat face a lone one usually lies well above the solid, so the last ligand may leave more easily at a real step or island. A metal atom can also do so with one of the face's O, as at a kink, and in a further run with one halogen. Either can give etching, which may or may not be real. Where DFT's layers of a compound film's own elements, or of Al or Zn, gather into islands, atoms also pass straight between those and the solids, which can speed etching as well as growth, though a step's values are a lone adatom's. Other atoms first have to leave theirs.", "simulation": "Our own mean-field rate equations, with 15 sites a nm² and nothing fitted to measurements, ran from the clean face for up to 100 cycles. Residues can go on building up for thousands, so even a growth that isn't marked as still changing may later fall, or stop. By-products never return, one with a metal, Si or B but no C or H leaves no faster than its vapour pressure in that functional allows (where it isn't also a reactant, and the calculated solids and 100 Pa of O2 can make it up; RPBE's is often many powers of ten above the others', and can give false etching), and the face keeps its structure. In a cycle, residues stay on top and block the face, and a solid that their chemical potentials favour is only noted. The precursor was also run by itself, on the steps that all its cycles on this face share, and once more with its metal's carbides, nitrides, oxides and phosphides free to grow and one atomic layer of the film within reach. Any carbon of its own can also become graphite, with no barrier, in a third such run, and in no other. In those three its own O, and its N except on a nitride, are crowded as its other fragments are. No other solid has a surface of its own, so the model can miss the growth of an oxide that ends a real window. The cycles ended sooner only where they repeated exactly, or were very slow to integrate. Any others are marked as still changing if their deposit varied by over 5% plus 0.005 atoms a nm² in the last 30, unless they swing. A swing's mean can depend on the time steps. Bare foreign adatoms that are under 1e-20 a site name no solid, unless the face also holds islands of them, or bare carbon chains.", "crowding": "A fragment's binding weakens as in DFT's layers of it, or of one with the same two or more atoms other than H, and steeply beyond the densest, which a small cell can make too sharp for a large ligand. Any other, and NH3, is raised by the layer's spreading pressure times its van der Waals footprint, and if it's volatile by at most its binding. Any attraction in DFT's layers is left out, unless single atoms gather into islands. A gas with a calculated vapour pressure counts as volatile above 1e-4 Pa, a sharp switch that can itself start or stop the growth. Only this cycle's own layers lend their curves, so another cycle on this face may crowd the same fragment differently. A molecule that may lie on top of the layer takes almost no room, so one that evaporates slowly can pile up past a layer. A metal complex's saddle is raised as its reactants are, and any other by the mean of its two sides. There are no hydrogen bonds between unlike species, so NH3 and H2O are hindered too much. In 5678 of our rev-vdW-DF2 calculations of a fragment or a saddle in a layer of another, made after this rule was chosen, the mean rise was 0.52 eV, and 0.80 eV by this rule, whose mean error was 0.50 eV (77% of the rises' mean size). 40% of those layers were of O, CO, Cl or F, and 75% on pure metals. A full layer can jam, since a step's products need their whole size in it, which can give a false lack of growth. Growth can be very sensitive to those sizes: making one residue 7% smaller cut one cycle's a hundredfold, and giving fragments that differ only in H their own sizes, in place of one, moved some onsets by over 200 K, in several functionals alike. The model also assumes that H crowds only H, that bare metal atoms crowd only each other, that a co-reactant's own O, N, halogen, Si, B, Al or Zn species crowd only each other (but for O beside a halide or oxide precursor), and that all the rest crowd each other. In DFT's layers those groups do crowd each other. The assumption stands in for a real layer's defects and for reactions on top of it, so the groups' amounts can add up to more than a real face holds. One further run has a single group. Where a layer was calculated in two cells, and its lone fragment binds more strongly in the wider one than in the narrower, that gain is left out, as is any smaller repulsion."}, "checks_against_measurements": ["This model missed our pass mark against published processes (70% of each outcome right, and temperatures within 50 K, better than guessing their median and 75% in order). So did an earlier version, whose cases guided its changes. It ran at its own doses, on flat faces, and is fitted to no case, but wasn't built blind to any. Growth counted, self-limited or not, at any temperature that the paper tried, unless one foreign solid stayed favoured. The figures are rev-vdW-DF2's. Its new cases are too few for a pass. Of 6 processes that grew the metal, it grew it in 3, but all of those are just old cases with one more dose. In 6 that grew an oxide or a nitride, it grew no metal, but nothing else either. For 7 precursors, its temperatures of decomposition were a mean 219 K from the published ones (42% of the absolute temperature; +162 K with its sign), or 120 K (23%; +40 K) if their carbon can become graphite, against 85 K for guessing their median. Many of the published ones are only upper bounds, and one is disputed. On the old cases, which are no test of the changes, it grew the metal in 19 of the 24 that did (RPBE in 4, and rev-vdW-DF2 in 2 if every adsorbate crowds every other), and wrongly in 3 of the 11 that didn't. It was off by 78 K (16%; +58 K) in 18 lowest reported temperatures of growth, against 47 K for guessing, and by 267 K (50%; +255 K) in 8 of decomposition, or 126 K (24%; +37 K) with graphite, against 86 K. Temperatures outside 50 to 650 °C count as those ends, and without graphite 9 of the 15 precursors didn't decompose below 650 °C. Most of the processes that grew the metal burn the ligands of Ru, Rh or Ir, and none confirms the model's growth from a chloride, or of a silicide or an aluminide.", "Against the tabulated enthalpies of 26 whole reactions of 12 precursors (halides, carbonyls and RuO₄), for each molecule of precursor, the mean absolute error was 1.57 eV (47% of the mean size) in rev-vdW-DF2, 1.59 (47%) in r²SCAN+rVV10, 1.94 (57%) in optB88-vdW and 1.76 (52%) in RPBE. Every one was too far uphill in every method, so the methods' spread doesn't show this error. VASP repeated three of them in all but RPBE, and was a further 0.05 to 0.36 eV uphill (2% to 13% of the error). In rev-vdW-DF2, 93 differences between them of over 0.3 eV (5.1 on average) were 15% off, and 95% had the right sign. So rev-vdW-DF2 missed our pass mark (0.5 eV and 15%). For 3 that burn two precursors' ligands, the mean absolute error was 5.53 eV (8.9% of the mean size) in rev-vdW-DF2, 4.46 (7.1%) in r²SCAN+rVV10, 5.67 (9.1%) in optB88-vdW and 4.88 (7.8%) in RPBE. So rev-vdW-DF2 missed our pass mark (the same).", "Against 15 barriers of small molecules on Ru, Rh, Ir and NiAl, derived from measurements (three are those of functionals that match molecular beams, one of them RPBE), the mean absolute error was 0.41 eV (46% of the mean size) in rev-vdW-DF2, 0.50 (55%) in r²SCAN+rVV10, 0.35 (39%) in optB88-vdW and 0.16 (18%) in RPBE. On average rev-vdW-DF2 put the 7 from the gas 0.56 eV (77%) too low, the 5 splittings on the surface 0.29 eV (31%) too low and the 3 recombinations 0.28 eV (22%) too high. In rev-vdW-DF2, 29 differences between them of over 0.2 eV (0.87 on average) were 58% off, and 86% had the right sign. So rev-vdW-DF2 missed our pass mark (0.2 eV and 25%, with differences under 50% off and 85% right in sign). RPBE met it. Trends between faces are barely tested. No measured case had a halogen, a precursor or a large ligand, or was on Mo or a silicide.", "Against 9 binding energies of H, O and small molecules on Ru, Rh and Ir, derived from measurements, the mean absolute error was 0.33 eV (29% of the mean size) in rev-vdW-DF2, 0.49 (43%) in r²SCAN+rVV10, 0.33 (29%) in optB88-vdW and 0.29 (25%) in RPBE. In rev-vdW-DF2, all of them were too strong. RPBE's error is mostly that of NH₃ and two alkanes, which it binds too weakly or not at all. In rev-vdW-DF2, 7 differences between them of over 0.2 eV (0.61 on average) were 25% off, and 100% had the right sign. So rev-vdW-DF2 missed our pass mark (0.2 eV and 25%, with differences under 50% off and 85% right in sign). Trends between faces are barely tested. No measured case had a halogen, a precursor or a large ligand, or was on Mo or a compound."], "this_network": {"fragments": 93, "steps": {"with a saddle": 125, "with no saddle on their lowest proposed path": 2, "with an estimated top": 1}, "layers": 12}, "how_steps_are_given": "Each functional's list is the reaction energy and the barrier (electronic, in eV), and log10 of the rate constant per second at 200, 300 and 400 °C. All are for the bare face, and count from reactants that lie apart, so crowding changes them. A rate is the constant times each reactant's coverage, and a landing's is for one site at its dose's pressure. The bonds and the prefactor are rev-vdW-DF2's, and the prefactor goes with the electronic barrier at 300 °C. The lists of fastest steps rank only scissions, chosen transfers and desorption, and not additions or most other reverse steps, which may be faster.", "cycle": {"simulation": "rev-vdW-DF2's at 625 °C", "outcome": "self-limited growth, with solid C favoured", "its mean cycle's balance for each Rh atom, to two figures, without traces but with side reactions, which an endless supply of gas can make huge": "Rh(MeCp)(chd)(g) + 61 CH3CH2OH(g) → Rh(s) + 0.3 chd(g) + 0.62 cyclo[C(CH2)CHCHCHCH](g) + 0.7 C6H6(g) + 5.1 CH2CHOH(g) + 22 CH3CHO(g) + 32 CH2CO(g) + 2.3 C2H2(g) + 2.3 CO(g) + 97 H2(g)", "route": "One closed route along that cycle's net flows, for one unit of Rh. Others run beside it, so its net reaction needn't be the balance.", "net": {"reaction": "Rh(MeCp)(chd)(g) + 1/4 CH3CH2OH(g) → Rh(s) + C6H6(g) + 1/4 CH2CO(g) + 3 C2H2(g) + 2 H2(g)", "electronic energy, and free energy at 200, 300 and 400 °C with each gas at 1 bar, in eV": {"rev-vdW-DF2": [7.34, 3.02, 2.27, 1.51], "r²SCAN+rVV10": [7.93, 3.61, 2.85, 2.1], "optB88-vdW": [7.0, 2.68, 1.93, 1.17], "RPBE": [6.52, 2.2, 1.44, 0.69]}, "agreement": "The functionals agree on the sign at 300 °C, where they differ by up to 1.41 eV, or 66% of its mean size.", "by_other_methods": {"about": "Enthalpy at 298 K, partly from measurement. The gases and the solid's free atoms are in each method, in Gaussians, with rev-vdW-DF2's vibrations. The atoms condense by their elements' measured enthalpies of sublimation (CRC Handbook, 2000), and a compound forms from its elements in rev-vdW-DF2. It has no spin–orbit coupling, whose lowering of a heavy atom would put deposition further downhill. No rate or simulation uses it. Against the tabulated enthalpies of 12 reductions of gaseous halides and oxides by H₂, the mean absolute error was 0.46 eV (20% of the mean size) in ωB97M-V, 0.55 (23%) in ωB97M(2) and 0.35 (15%) in CCSD(T). So ωB97M-V missed our pass mark (0.5 eV and 15%). On the 26 reactions by which the slabs' methods were checked, the mean absolute error was 0.72 eV (21% of the mean size) in ωB97M-V, 0.85 (25%) in ωB97M(2) and 0.32 (9.4%) in CCSD(T). On the 3 that burn ligands, the mean absolute error was 1.68 eV (2.7% of the mean size) in ωB97M-V, 1.68 (2.7%) in ωB97M(2) and 0.32 (2.1%) in CCSD(T) (on the 1 that gave a value). No scored case had Rh or Ir.", "enthalpy_at_25_°C_eV": {"CCSD(T)": 6.46, "ωB97M-V": 6.17, "ωB97M(2)": 6.86}}}, "doses": [{"dose": "Rh(MeCp)(chd)", "sum": "Rh(MeCp)(chd)(g) + 1/2 C2* → Rh(s) + C6H6(g) + CCHCHC* + 3/2 C2H2(g) + 2 H2(g)", "steps": [{"step": "Rh(MeCp)(chd)(g) → Rh(MeCp)(chd)*", "rev-vdW-DF2": [-1.35, 0.0, 3.7, 3.7, 3.6], "r²SCAN+rVV10": [-1.73, 0.0, 3.7, 3.7, 3.6], "optB88-vdW": [-1.36, 0.0, 3.7, 3.7, 3.6], "RPBE": [0.51, 0.51, -6.1, -5.1, -4.3]}, {"step": "Rh(MeCp)(chd)* → Rh(cyclo[C(CH2)CHCHCHCH])(chd)* + H*", "rev-vdW-DF2": [-2.24, 0.35, 10.3, 10.7, 11.1], "r²SCAN+rVV10": [-2.54, 0.31, 10.7, 11.1, 11.4], "optB88-vdW": [-2.16, 0.45, 9.2, 9.9, 10.3], "RPBE": [-1.04, 0.53, 8.4, 9.1, 9.7], "bonds_at_the_saddle": "C–H 1.43 Å", "log10_prefactor": 13.8}, {"step": "Rh(cyclo[C(CH2)CHCHCHCH])(chd)* → Rh(chd)* + cyclo[C(CH2)CHCHCHCH]*", "note": "Its lowest proposed path had no saddle. Any further barrier is the height of a pose on that path over the lowest one.", "rev-vdW-DF2": [-0.29, 0.21, 10.7, 11.1, 11.3], "r²SCAN+rVV10": [-0.23, 0.2, 10.8, 11.1, 11.4], "optB88-vdW": [-0.29, 0.21, 10.7, 11.1, 11.3], "RPBE": [-0.85, 0.18, 11.0, 11.3, 11.6], "log10_prefactor": 12.9}, {"step": "Rh(chd)* → Rh(cyclo[CH2CHCHCHCHCH])* + H*", "rev-vdW-DF2": [-0.45, 0.58, 6.8, 7.7, 8.3], "r²SCAN+rVV10": [-0.64, 0.51, 7.5, 8.3, 8.8], "optB88-vdW": [-0.33, 0.63, 6.2, 7.2, 7.9], "RPBE": [0.3, 1.04, 1.8, 3.5, 4.8], "bonds_at_the_saddle": "C–H 1.18 Å", "log10_prefactor": 12.7}, {"step": "Rh(cyclo[CH2CHCHCHCHCH])* → Rh* + cyclo[CH2CHCHCHCHCH]*", "note": "Its top is the highest of several saddles.", "rev-vdW-DF2": [-0.04, 0.8, 4.4, 5.8, 6.9], "r²SCAN+rVV10": [-0.05, 0.88, 3.5, 5.1, 6.2], "optB88-vdW": [-0.01, 0.79, 4.4, 5.9, 6.9], "RPBE": [0.1, 0.73, 5.1, 6.4, 7.3], "bonds_at_the_saddle": "Rh–C 2.10 Å", "log10_prefactor": 12.8}, {"step": "cyclo[CH2CHCHCHCHCH]* → C6H6* + H*", "rev-vdW-DF2": [-0.6, 0.34, 10.4, 10.8, 11.2], "r²SCAN+rVV10": [-0.66, 0.33, 10.4, 10.9, 11.2], "optB88-vdW": [-0.53, 0.43, 9.5, 10.1, 10.5], "RPBE": [-0.47, 0.44, 9.3, 10.0, 10.4], "bonds_at_the_saddle": "C–H 1.51 Å", "log10_prefactor": 13.8}, {"step": "cyclo[C(CH2)CHCHCHCH]* → cyclo[C(CH)CHCHCHCH]* + H*", "rev-vdW-DF2": [0.47, 0.96, 4.2, 5.7, 6.8], "r²SCAN+rVV10": [0.44, 0.96, 4.2, 5.7, 6.8], "optB88-vdW": [0.59, 1.08, 2.9, 4.7, 5.9], "RPBE": [0.59, 1.08, 2.9, 4.7, 5.9], "bonds_at_the_saddle": "C–H 1.65 Å", "log10_prefactor": 14.2}, {"step": "C6H6* → C6H6(g)", "rev-vdW-DF2": [2.39, 2.39, -7.8, -3.4, -0.4], "r²SCAN+rVV10": [2.81, 2.81, -12.3, -7.1, -3.5], "optB88-vdW": [2.21, 2.21, -5.9, -1.8, 1.0], "RPBE": [0.61, 0.61, 11.1, 12.2, 13.0], "log10_prefactor": 17.6}, {"step": "cyclo[C(CH)CHCHCHCH]* → cyclo[C(C)CHCHCHCH]* + H*", "rev-vdW-DF2": [-0.03, 0.57, 8.2, 9.1, 9.7], "r²SCAN+rVV10": [-0.13, 0.51, 8.8, 9.6, 10.1], "optB88-vdW": [0.06, 0.65, 7.3, 8.4, 9.1], "RPBE": [0.05, 0.63, 7.5, 8.5, 9.2], "bonds_at_the_saddle": "C–H 1.58 Å", "log10_prefactor": 14.1}, {"step": "cyclo[C(C)CHCHCHCH]* → cyclo[C(C)CCHCHCH]* + H*", "rev-vdW-DF2": [0.6, 1.14, 3.0, 4.9, 6.2], "r²SCAN+rVV10": [0.61, 1.19, 2.4, 4.4, 5.8], "optB88-vdW": [0.59, 1.13, 3.1, 5.0, 6.3], "RPBE": [0.45, 1.01, 4.3, 6.0, 7.2], "bonds_at_the_saddle": "C–H 1.63 Å", "log10_prefactor": 14.9}, {"step": "cyclo[C(C)CCHCHCH]* → CCHCHCHCC*", "rev-vdW-DF2": [-0.41, 0.73, 6.2, 7.6, 8.5], "r²SCAN+rVV10": [-0.42, 0.79, 5.5, 7.0, 8.0], "optB88-vdW": [-0.47, 0.71, 6.4, 7.7, 8.6], "RPBE": [-0.63, 0.57, 7.9, 9.0, 9.7], "bonds_at_the_saddle": "C–C 1.94 Å", "log10_prefactor": 13.9}, {"step": "CCHCHCHCC* → CCHCHCHC* + C*", "rev-vdW-DF2": [-0.44, 0.83, 4.7, 6.1, 7.1], "r²SCAN+rVV10": [-0.67, 0.8, 4.9, 6.3, 7.3], "optB88-vdW": [-0.29, 0.92, 3.7, 5.3, 6.4], "RPBE": [-0.06, 0.98, 3.0, 4.7, 6.0], "bonds_at_the_saddle": "C–C 1.97 Å", "log10_prefactor": 13.4}, {"step": "CCHCHCHC* → CHCHCHC* + C*", "rev-vdW-DF2": [0.58, 1.68, -4.7, -1.6, 0.5], "r²SCAN+rVV10": [0.44, 1.68, -4.7, -1.7, 0.5], "optB88-vdW": [0.71, 1.69, -4.8, -1.8, 0.4], "RPBE": [0.76, 1.72, -5.2, -2.0, 0.2], "bonds_at_the_saddle": "C–C 2.31 Å", "log10_prefactor": 13.1}, {"step": "CHCHCHC* → CCHCHC* + H*", "rev-vdW-DF2": [-0.25, 0.33, 10.8, 11.2, 11.5], "r²SCAN+rVV10": [-0.31, 0.3, 11.0, 11.4, 11.7], "optB88-vdW": [-0.21, 0.38, 10.2, 10.7, 11.1], "RPBE": [-0.23, 0.36, 10.4, 10.9, 11.3], "bonds_at_the_saddle": "C–H 1.57 Å", "log10_prefactor": 14.1}, {"step": "2 C* → C2*", "rev-vdW-DF2": [0.73, 1.74, -5.2, -2.0, 0.2], "r²SCAN+rVV10": [0.9, 1.87, -6.6, -3.1, -0.7], "optB88-vdW": [0.69, 1.71, -4.9, -1.7, 0.5], "RPBE": [0.64, 1.68, -4.6, -1.5, 0.7], "bonds_at_the_saddle": "C–C 2.29 Å", "log10_prefactor": 13.3}, {"step": "C2* + H* → CHC*", "times": "3/2", "rev-vdW-DF2": [-0.56, 0.76, 5.5, 6.9, 7.9], "r²SCAN+rVV10": [-0.49, 0.82, 4.8, 6.4, 7.4], "optB88-vdW": [-0.6, 0.76, 5.5, 6.9, 7.9], "RPBE": [-0.59, 0.76, 5.5, 6.9, 7.9], "bonds_at_the_saddle": "C–H 1.63 Å", "log10_prefactor": 13.6}, {"step": "CHC* + H* → C2H2*", "times": "3/2", "rev-vdW-DF2": [-0.27, 0.7, 6.0, 7.3, 8.3], "r²SCAN+rVV10": [-0.17, 0.75, 5.4, 6.8, 7.8], "optB88-vdW": [-0.4, 0.7, 6.0, 7.3, 8.3], "RPBE": [-0.39, 0.7, 6.0, 7.3, 8.2], "bonds_at_the_saddle": "C–H 1.61 Å", "log10_prefactor": 13.5}, {"step": "C2H2* → C2H2(g)", "times": "3/2", "rev-vdW-DF2": [2.86, 2.86, -13.0, -7.8, -4.2], "r²SCAN+rVV10": [3.15, 3.15, -16.1, -10.4, -6.4], "optB88-vdW": [2.71, 2.71, -11.5, -6.6, -3.1], "RPBE": [2.1, 2.1, -5.0, -1.2, 1.5], "log10_prefactor": 17.3}, {"step": "2 H* → H2*, with no saddle by assumption", "times": "2", "note": "Many starts of H2* fell apart as they relaxed on the learned potential PET-MAD, so the simulation lets it split and rejoin with no saddle, beside any path that has one. DFT didn't test that.", "reaction_energy_eV": {"rev-vdW-DF2": 0.57, "r²SCAN+rVV10": 0.62, "optB88-vdW": 0.53, "RPBE": 0.53}}, {"step": "H2* → H2(g)", "times": "2", "rev-vdW-DF2": [0.47, 0.47, 9.4, 10.2, 10.7], "r²SCAN+rVV10": [0.65, 0.65, 7.4, 8.6, 9.3], "optB88-vdW": [0.39, 0.39, 10.3, 10.9, 11.3], "RPBE": [0.22, 0.22, 12.0, 12.3, 12.6], "log10_prefactor": 14.3}, {"step": "Rh* → Rh(s)", "reaction_energy_eV": {"rev-vdW-DF2": -1.55, "r²SCAN+rVV10": -1.62, "optB88-vdW": -1.47, "RPBE": -1.36}}]}, {"dose": "CH3CH2OH", "sum": "1/4 CH3CH2OH(g) + CCHCHC* → 1/4 CH2CO(g) + 3/2 C2H2(g) + 1/2 C2*", "steps": [{"step": "CH3CH2OH(g) → CH3CH2OH*", "times": "1/4", "rev-vdW-DF2": [-0.75, 0.0, 5.1, 5.0, 5.0], "r²SCAN+rVV10": [-0.95, 0.0, 5.1, 5.0, 5.0], "optB88-vdW": [-0.81, 0.0, 5.1, 5.0, 5.0], "RPBE": [0.05, 0.05, 0.6, 0.9, 1.2]}, {"step": "CH3CH2OH* → CH3CHOH* + H*", "times": "1/4", "rev-vdW-DF2": [-0.14, 0.68, 7.4, 8.4, 9.1], "r²SCAN+rVV10": [-0.23, 0.71, 7.0, 8.1, 8.8], "optB88-vdW": [-0.05, 0.77, 6.4, 7.6, 8.4], "RPBE": [0.11, 0.73, 6.8, 7.9, 8.7], "bonds_at_the_saddle": "C–H 1.54 Å", "log10_prefactor": 14.3}, {"step": "CCHCHC* → CHCHC* + C*", "rev-vdW-DF2": [0.54, 1.53, -2.7, 0.0, 2.0], "r²SCAN+rVV10": [0.39, 1.54, -2.8, 0.0, 1.9], "optB88-vdW": [0.56, 1.56, -3.1, -0.3, 1.7], "RPBE": [0.59, 1.58, -3.3, -0.4, 1.6], "bonds_at_the_saddle": "C–C 2.08 Å", "log10_prefactor": 13.5}, {"step": "CH3CHOH* → CH3COH* + H*", "times": "1/4", "rev-vdW-DF2": [-0.32, 0.36, 10.2, 10.6, 11.0], "r²SCAN+rVV10": [-0.33, 0.31, 10.7, 11.1, 11.3], "optB88-vdW": [-0.25, 0.47, 9.0, 9.7, 10.2], "RPBE": [-0.41, 0.5, 8.7, 9.5, 10.0], "bonds_at_the_saddle": "C–H 1.49 Å", "log10_prefactor": 13.9}, {"step": "CH3COH* → CH3CO* + H*", "times": "1/4", "rev-vdW-DF2": [-0.59, 0.46, 10.0, 10.5, 10.9], "r²SCAN+rVV10": [-0.71, 0.5, 9.6, 10.2, 10.7], "optB88-vdW": [-0.57, 0.49, 9.7, 10.3, 10.7], "RPBE": [-0.47, 0.53, 9.3, 9.9, 10.5], "bonds_at_the_saddle": "O–H 1.40 Å", "log10_prefactor": 14.6}, {"step": "CH3CO* → CH2CO* + H*", "times": "1/4", "rev-vdW-DF2": [0.13, 0.73, 5.7, 6.8, 7.6], "r²SCAN+rVV10": [0.04, 0.68, 6.3, 7.3, 8.0], "optB88-vdW": [0.26, 0.86, 4.3, 5.6, 6.6], "RPBE": [0.43, 1.0, 2.9, 4.5, 5.6], "bonds_at_the_saddle": "C–H 1.52 Å", "log10_prefactor": 13.2}, {"step": "CHCHC* → CHC* + CH*", "rev-vdW-DF2": [-0.07, 1.14, 2.0, 4.1, 5.5], "r²SCAN+rVV10": [-0.16, 1.19, 1.5, 3.6, 5.1], "optB88-vdW": [0.0, 1.17, 1.7, 3.8, 5.2], "RPBE": [-0.01, 1.18, 1.6, 3.7, 5.2], "bonds_at_the_saddle": "C–C 2.00 Å", "log10_prefactor": 14.1}, {"step": "CH2CO* → CH2CO(g)", "times": "1/4", "rev-vdW-DF2": [1.78, 1.78, -0.5, 2.7, 4.9], "r²SCAN+rVV10": [2.08, 2.08, -3.7, 0.0, 2.6], "optB88-vdW": [1.71, 1.71, 0.2, 3.3, 5.4], "RPBE": [0.81, 0.81, 9.8, 11.2, 12.1], "log10_prefactor": 18.3}, {"step": "CHC* + H* → C2H2*", "values": "as above"}, {"step": "2 CH* → C2H2*", "times": "1/2", "rev-vdW-DF2": [0.46, 1.14, 0.6, 2.8, 4.3], "r²SCAN+rVV10": [0.57, 1.21, -0.1, 2.1, 3.7], "optB88-vdW": [0.4, 1.13, 0.7, 2.9, 4.4], "RPBE": [0.4, 1.13, 0.8, 2.9, 4.4], "bonds_at_the_saddle": "C–C 2.31 Å", "log10_prefactor": 12.8}, {"step": "C2H2* → C2H2(g)", "times": "3/2", "values": "as above"}, {"step": "2 C* → C2*", "times": "1/2", "values": "as above"}]}]}, "competing_reactions": {"fastest_steps_of_each_reactant_and_ligand": {"Rh(MeCp)(chd)*": [{"step": "Rh(MeCp)(chd)* → Rh(cyclo[C(CH2)CHCHCHCH])(chd)* + H*", "values": "as above"}, {"step": "Rh(MeCp)(chd)* → Rh(chd)* + (MeCp)*", "note": "Its top isn't a converged saddle, but is held where a learned potential's was.", "rev-vdW-DF2": [-2.11, 0.34, 8.5, 9.1, 9.5], "r²SCAN+rVV10": [-2.26, 0.36, 8.3, 8.9, 9.4], "optB88-vdW": [-2.11, 0.34, 8.5, 9.1, 9.6], "RPBE": [-1.68, 0.43, 7.6, 8.4, 8.9], "log10_prefactor": 12.1}, {"step": "Rh(MeCp)(chd)* → Rh(cyclo[CH2CHCHCHCHCH])(MeCp)* + H*", "rev-vdW-DF2": [-2.38, 0.72, 6.3, 7.4, 8.2], "r²SCAN+rVV10": [-2.69, 0.77, 5.7, 7.0, 7.8], "optB88-vdW": [-2.24, 0.74, 6.1, 7.3, 8.1], "RPBE": [-0.91, 0.61, 7.5, 8.4, 9.1], "bonds_at_the_saddle": "C–H 1.48 Å", "log10_prefactor": 13.8}, {"step": "Rh(MeCp)(chd)* → Rh(MeCp)(chd)(g)", "rev-vdW-DF2": [1.35, 1.35, 3.0, 5.4, 7.1], "r²SCAN+rVV10": [1.73, 1.73, -1.1, 2.1, 4.3], "optB88-vdW": [1.36, 1.36, 2.8, 5.3, 7.0], "RPBE": [-0.51, 0.0, 13.0, 13.1, 13.1], "log10_prefactor": 17.3}], "CH3CH2OH*": [{"step": "CH3CH2OH* → CH3CH2OH(g)", "rev-vdW-DF2": [0.75, 0.75, 8.9, 10.1, 11.0], "r²SCAN+rVV10": [0.95, 0.95, 6.8, 8.4, 9.5], "optB88-vdW": [0.81, 0.81, 8.3, 9.6, 10.5], "RPBE": [-0.05, 0.0, 13.0, 13.1, 13.1], "log10_prefactor": 16.8}, {"step": "CH3CH2OH* → CH3CHOH* + H*", "values": "as above"}, {"step": "CH3CH2OH* → CH3CH2O* + H*", "rev-vdW-DF2": [-0.24, 0.8, 6.5, 7.6, 8.4], "r²SCAN+rVV10": [-0.34, 0.84, 6.0, 7.2, 8.0], "optB88-vdW": [-0.19, 0.85, 6.0, 7.2, 8.0], "RPBE": [-0.02, 0.95, 4.9, 6.2, 7.2], "bonds_at_the_saddle": "O–H 1.54 Å", "log10_prefactor": 14.6}], "(MeCp)*": [{"step": "(MeCp)* → cyclo[C(CH2)CHCHCHCH]* + H*", "rev-vdW-DF2": [-0.42, 0.38, 10.3, 10.8, 11.2], "r²SCAN+rVV10": [-0.51, 0.34, 10.8, 11.2, 11.5], "optB88-vdW": [-0.34, 0.47, 9.3, 10.0, 10.5], "RPBE": [-0.21, 0.56, 8.4, 9.3, 9.8], "bonds_at_the_saddle": "C–H 1.42 Å", "log10_prefactor": 14.1}], "chd*": [{"step": "chd* → cyclo[CH2CHCHCHCHCH]* + H*", "rev-vdW-DF2": [-0.62, 0.29, 10.2, 10.7, 11.1], "r²SCAN+rVV10": [-0.73, 0.28, 10.3, 10.8, 11.1], "optB88-vdW": [-0.52, 0.32, 9.9, 10.4, 10.8], "RPBE": [-0.45, 0.31, 10.0, 10.5, 10.9], "bonds_at_the_saddle": "C–H 1.14 Å", "log10_prefactor": 13.3}, {"step": "chd* → chd(g)", "rev-vdW-DF2": [2.4, 2.4, -7.2, -2.7, 0.4], "r²SCAN+rVV10": [2.81, 2.81, -11.5, -6.3, -2.7], "optB88-vdW": [2.3, 2.3, -6.1, -1.9, 1.1], "RPBE": [0.7, 0.7, 11.0, 12.2, 13.1], "log10_prefactor": 18.4}]}, "the_precursor_alone": {"about": "One dose and purge of the precursor on the clean face at 400 °C, in rev-vdW-DF2's simulation.", "gases_given_off_less_taken_up_per_nm2": {"H2(g)": 6.8, "Rh(MeCp)(chd)(g)": -1.7, "C6H6(g)": 0.38, "chd(g)": 0.0058}, "left_on_each_nm2": {"CCHCHC*": 2.4, "CCHCHCHC*": 1.7}, "one_of_its_routes": "Rh(MeCp)(chd)(g) → Rh(s) + C6H6(g) + CCHCHCHC* + 1/4 CCHCHC* + 11/4 H2(g)", "steps": [{"step": "Rh(MeCp)(chd)(g) → Rh(MeCp)(chd)*", "values": "as above"}, {"step": "Rh(MeCp)(chd)* → Rh(cyclo[C(CH2)CHCHCHCH])(chd)* + H*", "values": "as above"}, {"step": "Rh(cyclo[C(CH2)CHCHCHCH])(chd)* → Rh(chd)* + cyclo[C(CH2)CHCHCHCH]*", "values": "as above"}, {"step": "Rh(chd)* → Rh(cyclo[CH2CHCHCHCHCH])* + H*", "values": "as above"}, {"step": "Rh(cyclo[CH2CHCHCHCHCH])* → Rh* + cyclo[CH2CHCHCHCHCH]*", "values": "as above"}, {"step": "cyclo[CH2CHCHCHCHCH]* → C6H6* + H*", "values": "as above"}, {"step": "cyclo[C(CH2)CHCHCHCH]* → cyclo[C(CH)CHCHCHCH]* + H*", "values": "as above"}, {"step": "C6H6* → C6H6(g)", "values": "as above"}, {"step": "cyclo[C(CH)CHCHCHCH]* → cyclo[C(C)CHCHCHCH]* + H*", "values": "as above"}, {"step": "cyclo[C(C)CHCHCHCH]* → cyclo[C(C)CCHCHCH]* + H*", "values": "as above"}, {"step": "cyclo[C(C)CCHCHCH]* → CCHCHCHCC*", "values": "as above"}, {"step": "CCHCHCHCC* → CCHCHCHC* + C*", "values": "as above"}, {"step": "C* + H* → CH*", "times": "1/2", "rev-vdW-DF2": [-0.28, 0.74, 5.5, 6.9, 7.8], "r²SCAN+rVV10": [-0.17, 0.82, 4.7, 6.2, 7.3], "optB88-vdW": [-0.35, 0.74, 5.5, 6.9, 7.9], "RPBE": [-0.37, 0.73, 5.6, 7.0, 8.0], "bonds_at_the_saddle": "C–H 1.61 Å", "log10_prefactor": 13.4}, {"step": "CH* + C* → CHC*", "times": "1/4", "rev-vdW-DF2": [0.45, 1.33, -1.1, 1.3, 3.1], "r²SCAN+rVV10": [0.57, 1.42, -2.1, 0.5, 2.4], "optB88-vdW": [0.45, 1.31, -1.0, 1.5, 3.2], "RPBE": [0.42, 1.3, -0.8, 1.6, 3.3], "bonds_at_the_saddle": "C–C 2.29 Å", "log10_prefactor": 13.0}, {"step": "CHC* + CH* → CHCHC*", "times": "1/4", "rev-vdW-DF2": [0.07, 1.21, 0.1, 2.3, 3.9], "r²SCAN+rVV10": [0.16, 1.35, -1.4, 1.2, 2.9], "optB88-vdW": [0.0, 1.17, 0.5, 2.7, 4.2], "RPBE": [0.01, 1.19, 0.3, 2.5, 4.1], "bonds_at_the_saddle": "C–C 2.00 Å", "log10_prefactor": 13.0}, {"step": "CHCHC* + C* → CCHCHC*", "times": "1/4", "rev-vdW-DF2": [-0.54, 0.99, 2.3, 4.2, 5.5], "r²SCAN+rVV10": [-0.39, 1.15, 0.7, 2.8, 4.3], "optB88-vdW": [-0.56, 1.0, 2.2, 4.1, 5.4], "RPBE": [-0.59, 0.99, 2.4, 4.2, 5.5], "bonds_at_the_saddle": "C–C 2.08 Å", "log10_prefactor": 12.9}, {"step": "2 H* → H2*, with no saddle by assumption", "times": "11/4", "values": "as above"}, {"step": "H2* → H2(g)", "times": "11/4", "values": "as above"}, {"step": "Rh* → Rh(s)", "values": "as above"}]}, "by_thermodynamics": {"about": "Each reactant's most favourable overall reaction by itself or with the film, whatever its rate, among the calculated solids and this network's gases, by rev-vdW-DF2's free energy at 300 °C.", "Rh(MeCp)(chd)": {"reaction": "Rh(MeCp)(chd)(g) → Rh(s) + 33/4 C(s) + 15/4 CH4(g)", "electronic energy, and free energy at 200, 300 and 400 °C with each gas at 1 bar, in eV": {"rev-vdW-DF2": [-4.95, -6.7, -7.03, -7.34], "r²SCAN+rVV10": [-5.11, -6.86, -7.19, -7.49], "optB88-vdW": [-5.15, -6.9, -7.22, -7.53], "RPBE": [-4.02, -5.77, -6.1, -6.41]}, "agreement": "The functionals agree on the sign at 300 °C, where they differ by up to 1.12 eV, or 16% of its mean size."}, "CH3CH2OH": {"reaction": "CH3CH2OH(g) → 1/2 CO2(g) + 3/2 CH4(g)", "electronic energy, and free energy at 200, 300 and 400 °C with each gas at 1 bar, in eV": {"rev-vdW-DF2": [-0.68, -1.36, -1.48, -1.6], "r²SCAN+rVV10": [-0.68, -1.36, -1.48, -1.6], "optB88-vdW": [-0.71, -1.4, -1.52, -1.63], "RPBE": [-0.92, -1.61, -1.72, -1.84]}, "agreement": "The functionals agree on the sign at 300 °C, where they differ by up to 0.24 eV, or 15% of its mean size."}}, "decomposition_in_the_gas": {"method": "Single points in Gaussian bases in our DFT code, on PBE0-D3(BJ) structures, for the single steps that a search with the learned potential OrbMol-v2 found likeliest. Saddles have transition-state theory's rates, and bonds that break without one a ceiling, from rejoining at every collision. The rates are for 10 Pa of the vapour in 100 Pa of N2, and are forward ones alone, so less is lost where the products rejoin. Surfaces, chains and routes of several steps aren't counted, and can be far faster. Against 5 measured rates of silanes' and aluminium alkyls' eliminations at high pressure, the rates were off by a mean factor of 18.1 in ωB97M-V, 19.8 in PBE0-D3(BJ) and 86.0 in r²SCAN-D4. As free-energy barriers, in ωB97M-V, 8 differences between them of over 0.2 eV (0.68 on average) were 29% off, and 100% had the right sign. So ωB97M-V missed our pass mark (tenfold, with differences under 50% off and 85% right in sign). No transition metal's rate was checked, nor the slowing at low pressure. These rates aren't in the simulation.", "Rh(MeCp)(chd)": {"fastest_at_400_°C": "Rh(MeCp)(chd) → Rh(MeCp) + chd", "doubts": ["A cyclic diene can pass its hydrogens to the metal and on to another ligand, or lose them as H2, in several steps, which the total lacks.", "Some of these results are doubtful; see the notes after them."], "log10 of a ceiling on the calculated channels' forward rate per second at 200, 300 and 400 °C": {"ωB97M-V": [-13.5, -7.5, -3.3], "PBE0-D3(BJ)": [-15.7, -9.3, -4.8], "r²SCAN-D4": [-18.0, -11.2, -6.4], "ωB97M(2)": [-20.7, -13.4, -8.3], "CCSD(T)": [-19.2, -12.2, -7.3]}, "notes_on_the_results": {"doubts": ["The fastest channel, Rh(MeCp)(chd) → Rh(MeCp) + chd, needs a change of spin, so its real rate may be lower by many powers of ten.", "ωB97M-V's energy of Rh(MeCp)(chd) → Rh(MeCp) + chd is 52 kJ/mol below CCSD(T)'s 373 (both electronic), so the main value is unsure."]}}, "CH3CH2OH": {"fastest_at_400_°C": "CH3CH2OH → C2H4 + H2O", "log10 of the calculated channels' forward rate per second at 200, 300 and 400 °C": {"ωB97M-V": [-16.4, -11.2, -7.5], "PBE0-D3(BJ)": [-16.1, -10.9, -7.2], "r²SCAN-D4": [-14.7, -9.7, -6.2], "ωB97M(2)": [-16.9, -11.6, -7.8], "CCSD(T)": [-17.1, -11.8, -7.9]}}}}, "simulated_growth": {"about": "Simulated every 25 °C. Growth is the metal's atoms a nm² in the last cycle, and counts from 0.15. It's unlimited, as in chemical vapour deposition, if it's over 30 or if a dose of the precursor by itself still deposits over a quarter as much after 200 to 1,900 s of it, on the shared steps, which lack any traps or routes that this cycle's add. That deposit may then still be changing, by tenfold or more. What one reactant deposits otherwise is named at about that share, and etching is a net loss of the metal. Such rates assume an endless supply of gas. Self-limited growth needn't be saturated, since the cycle may clear the residues that stop a reactant by itself. A window is where growth is self-limited, the metal's share of the deposit is within 9 at.% of the film's, the precursor doesn't go on depositing with its residues, and no foreign solid is named. One is named only if it's favoured at the end of every dose (in unlimited growth, of the precursor's), among the elements and the incomplete set of compounds, nearly all binary, that were calculated. The face also has to hold over one atom a nm² of each of its foreign elements, even if only in whole ligands, so a solid may be favoured within a window too. Of several, the one that gains most for each of its atoms is named, though another may be more stable. Where the cycles swing, and no solid passes that test in all of them, one that passes it in over half of them is named. Wherever growth passed those tests as self-limited, up to five cycles were also run with the precursor's dose 100 times as long, and likewise with that of any co-reactant with Al or Zn. The precursor's part of a deposit is its metal, and that co-reactant's is all the rest. Unless that part was then under 4.5 atoms a nm², or under 7.5 times the usual growth, whole runs followed with the dose 10 and 100 times as long, and one that swings gives its mean. A rise from one length to the next is steep if each usual dose's length adds over 0.15 atoms a nm², and over a quarter of the usual growth. Growth doesn't count as self-limited where that part passes 45 atoms a nm² (80 for the precursor on a metal, with a co-reactant of Si or B, or with one of Al or Zn where the precursor alone deposits under 0.15) with or after a steep rise, even if it then levels off. Where the hundredfold dose gave under 45, but over 13.5 and over 22.5 times the usual growth, a dose 1,000 times as long was run too, which counts only if its own rise is steep. All those runs start from the clean face, which a longer dose can poison sooner, so a rise can be missed. The amounts are given up to 400 °C, and not for the further runs. All four functionals put every checked deposition from a halide, a carbonyl or RuO4 too far uphill, by about half of its enthalpy's mean size, so a lack of growth, or etching, may be false even where they agree.", "doubt": "The precursor's carbon has no sink in the model's main runs, so any that stays shuts the face, and limits the growth by assumption. A lack of deposition by the precursor alone, or a window's upper end, is therefore no sign that it's stable. In the other limit, if its carbon can also become graphite with no barrier, which may be too easy, the precursor alone first goes on depositing at 375 °C in rev-vdW-DF2. Only bare C atoms and chains become graphite, so any other fragments can jam the face, and delay that by over 100 K.", "rev-vdW-DF2": {"outcomes": {"50 to 600 °C": "no growth of Rh, with solid C favoured"}, "°C": [100, 150, 200, 250, 300, 350, 400], "Rh in a cycle": [0, 0, 0, 0, 0, 0, 0], "Rh from the precursor alone, with no sink for its carbon": [0, 0, 0, 0, 0, 0, 0], "Rh from the precursor alone, if its residues can form solids, and its carbon graphite, with no barrier": [0, 0, 0, 0, 0, 0, 2.4], "where_the_layer_swings_from_cycle_to_cycle_so_that_the_last_ones'_mean_is_given": "625 °C", "C left in broken ligands by its first dose": [17, 18, 19, 19, 19, 18, 18], "at_400_°C_where_the_cycles_give_no_growth": {"left_on_each_nm2": {"CCHCHC*": 2.7, "CCHCHCHC*": 1.5}}}, "r²SCAN+rVV10": {"outcomes": {"50 to 650 °C": "no growth of Rh, with solid C favoured"}, "°C": [100, 150, 200, 250, 300, 350, 400], "Rh in a cycle": [0, 0, 0, 0, 0, 0, 0], "Rh from the precursor alone, with no sink for its carbon": [0, 0, 0, 0, 0, 0, 0], "Rh from the precursor alone, if its residues can form solids, and its carbon graphite, with no barrier": [0.013, 0, 0, 0, 0, 0, 2.7], "C left in broken ligands by its first dose": [18, 18, 19, 19, 19, 19, 19], "at_400_°C_where_the_cycles_give_no_growth": {"left_on_each_nm2": {"CCHCHC*": 2.2, "CCHCHCHC*": 2.0}}}, "optB88-vdW": {"outcomes": {"50 to 525 °C": "no growth of Rh, with solid C favoured", "550 to 650 °C": "unlimited growth, with solid C favoured"}, "°C": [100, 150, 200, 250, 300, 350, 400], "Rh in a cycle": [0, 0, 0, 0, 0, 0, 0], "Rh from the precursor alone, with no sink for its carbon": [0, 0, 0, 0, 0, 0, 0], "Rh from the precursor alone, if its residues can form solids, and its carbon graphite, with no barrier": [0, 0, 0, 0, 0, 0.021, 2.7], "where_the_layer_swings_from_cycle_to_cycle_so_that_the_last_ones'_mean_is_given": "450 to 475 °C", "C left in broken ligands by its first dose": [16, 17, 19, 19, 19, 19, 18], "at_400_°C_where_the_cycles_give_no_growth": {"left_on_each_nm2": {"CCHCHC*": 2.6, "CCHCHCHC*": 1.6}, "most_limiting_step": "C2H2* → C2H2(g), in the dose and purge of CH3CH2OH. Its barrier on the bare face is 2.71 eV. Made ten times faster both ways, it raises the growth a few cycles later from 2.6e-07 to 0.00018, the most of 40 tried that pile up no residue. Over the last 20 of 200 more cycles the mean growth is 0.005 with that haste, and 0.00011 without."}}, "RPBE": {"outcomes": {"50 to 375 °C": "no growth of Rh", "400 to 650 °C": "no growth of Rh, with solid C favoured"}, "°C": [100, 150, 200, 250, 300, 350, 400], "Rh in a cycle": [0, 0, 0, 0, 0, 0, 0], "Rh from the precursor alone, with no sink for its carbon": [0, 0, 0, 0, 0, 0, 0], "Rh from the precursor alone, if its residues can form solids, and its carbon graphite, with no barrier": [0, 0, 0, 0, 0, 0, 0], "C left in broken ligands by its first dose": [0, 0, 0, 0, 0, 0, 0], "at_400_°C_where_the_cycles_give_no_growth": {"left_on_each_nm2": {"C*": 1.1}, "most_limiting_step": "The face is still slowly filling with C, of which the doses remove less than they bring."}}, "rev-vdW-DF2, if every adsorbate crowds every other": {"50 to 600 °C": "no growth of Rh, with solid C favoured", "625 °C": "self-limited growth, with solid C favoured", "650 °C": "unlimited growth, with solid C favoured"}}, "one_simulated_cycle": {"about": "The mean of the last 32 of the 100 cycles, which swing, of rev-vdW-DF2's simulation at 625 °C, on each nm². Only the largest amounts are given.", "doses": [{"dose": "Rh(MeCp)(chd)", "gases_given_off_less_taken_up": {"H2(g)": 0.19, "Rh(MeCp)(chd)(g)": -0.15, "C2H2(g)": 0.12, "C6H6(g)": 0.11, "cyclo[C(CH2)CHCHCHCH](g)": 0.096, "chd(g)": 0.047}, "left_after_its_purge": {"CCHCHC*": 3.7, "C2*": 0.69, "C*": 0.17, "CCHCHCHC*": 0.071}}, {"dose": "CH3CH2OH", "gases_given_off_less_taken_up": {"H2(g)": 15, "CH3CH2OH(g)": -9.4, "CH2CO(g)": 4.9, "CH3CHO(g)": 3.4, "CH2CHOH(g)": 0.79, "CO(g)": 0.35, "C2H2(g)": 0.23}, "left_after_its_purge": {"CCHCHC*": 3.7, "C2*": 0.71, "C*": 0.21, "CCHCHCHC*": 0.068}}]}, "simulated_window_up_to_400_°C": {"rev-vdW-DF2": "none", "r²SCAN+rVV10": "none", "optB88-vdW": "none", "RPBE": "none", "agreement": "No functional has one.", "rev-vdW-DF2, if every adsorbate crowds every other": "none"}}